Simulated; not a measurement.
{"formula": "CeRu2P2", "space_group": "I4/mmm", "property": "relaxed structure and formation energy", "method": {"name": "r²SCAN", "program": "dft", "known_error": "On compounds other than oxides and halides in our tests, it missed measured formation enthalpies by 0.06 eV per atom and volumes by 1.6% on average."}, "notes": ["A learned potential took the relaxation's first steps, and DFT finished it. No distortion of lower symmetry was looked for, except any that an order of spins or orbitals brings, so the crystal may be unstable against one.", "The hull is built from a list of measured and predicted phases of these elements, in the same method. Most of those were relaxed by a learned potential and then loosely by DFT, which in a few left the potential's cell as it was.", "In our tests the cohesive energies of 22 transition metals missed by 0.4 eV per atom on average, and a compound carries its elements' errors in proportion.", "The states at the Fermi level are averaged over about 0.1 eV.", "The formation energy is relative to fcc Ce, hcp Ru and black P (measured enthalpies usually start from red P or else from white P, which lies higher).", "r²SCAN leaves the 4f electron of trivalent Ce at the Fermi level, which can make an insulator a metal. A partly filled 4f shell has several states in r²SCAN, and a calculation can end in one that is up to 0.1 eV per atom above the lowest.", "r²SCAN can give a metal moments that are too large, or that the real one lacks, and can choose the wrong order.", "The moment on Ce is the spin alone, without the orbital moment, which opposes the spin and is usually larger."], "caution": "Some of these results are doubtful; see the notes after them.", "structure": {"cell": {"a": 4.059, "c": 9.802}, "sites": [["Ce", "2a", 0, 0, 0], ["Ru", "4d", 0, 0.5, 0.25], ["P", "4e", 0, 0, 0.3714]], "relaxed_in": "r²SCAN", "before_relaxation": {"source": "a calculated one from the Materials Project", "space_group": "I4/mmm", "cell": {"a": 4.06, "c": 9.793}, "sites": [["Ce", "2a", 0, 0, 0], ["Ru", "4d", 0, 0.5, 0.25], ["P", "4e", 0, 0, 0.3715]]}}, "values": {"formation_energy_eV_per_atom": -1.115, "energy_above_hull_meV_per_atom": 0, "cohesive_energy_eV_per_atom": 5.78, "band_gap_eV": 0.0, "states_at_fermi_level_per_eV_per_atom": 0.61, "unenhanced_sommerfeld_coefficient_mJ_per_K2_per_mol_of_atoms": 1.43, "density_g_per_cm3": 8.31, "volume_Å3_per_atom": 16.15, "magnetic_order": "ferromagnetic", "kind_of_order_is_decided_in_this_method": false, "net_moment_μB_per_formula_unit": 0.65, "dimensions_of_bonding": 3, "is_polar": false, "nearest_neighbours_Å": {"Ru–P": 2.35, "Ce–P": 3.14}, "neighbours": {"Ce": "8 P at 3.14 Å and 8 Ru at 3.18 Å [2 more P at 3.64 Å]", "Ru": "4 P at 2.35 Å, 4 Ru at 2.87 Å and 4 Ce at 3.18 Å [RuP₄ tetrahedron, angles 105 to 119°]", "P": "4 Ru at 2.35 Å, 1 P at 2.52 Å and 4 Ce at 3.14 Å"}, "lowest_mixture_of_other_formulas": [{"formula": "Ce5Ru19P12", "space_group": "P-62m", "share_of_atoms": 0.697, "formation_energy_eV_per_atom": -0.95, "structure_is_from": "the Materials Project"}, {"formula": "CeP", "space_group": "Fm-3m", "share_of_atoms": 0.206, "formation_energy_eV_per_atom": -1.767, "structure_is_from": "the Materials Project"}, {"formula": "RuP2", "space_group": "Pnnm", "share_of_atoms": 0.097, "formation_energy_eV_per_atom": -0.69, "structure_is_from": "the Materials Project"}], "energy_above_that_mixture_meV_per_atom": -22}, "notes_on_the_results": {"notes": ["Through its 8 P, Ce shares faces with 4 Ce, edges with 4 Ce and 8 Ru, and corners with 16 Ru. Through its 4 P, Ru shares edges with 4 Ce and 4 Ru, and corners with 8 Ce and 4 Ru (Ru–P–Ru 119°).", "Learned potentials relaxed some other structures of this formula and put them higher, and DFT didn't calculate them, so one may still be lower. The nearest is in space group Pnma, and is estimated to lie about 15 meV per atom higher.", "The relaxed crystal is itself among the listed phases, one from the Materials Project, and the Materials Project or the COD lists a sample in its space group.", "The magnetic order is undecided, since the lowest states are too close to rank with confidence."]}, "run_times": {"relaxation_and_ground_state": ["r²SCAN single point, 7 runs: from 10 s (5 atoms, 128 k-points, spin-polarised) to 73 s (10 atoms, 288 k-points, spin-polarised, light settings) on 4 vCPUs (AMD EPYC), summing to 5.0 min.", "r²SCAN single point, 4 runs (spin-polarised): from 38 s (10 atoms, 288 k-points, light settings) to 1.8 min (10 atoms, 576 k-points) on 16 vCPUs (AMD EPYC), summing to 4.3 min.", "r²SCAN relaxation (5 atoms, 512 k-points, spin-polarised, 5 steps): 66 s on 4 vCPUs (AMD EPYC).", "r²SCAN relaxation (10 atoms, 240 k-points, spin-polarised, 6 steps): 1.9 min on 16 vCPUs (AMD EPYC).", "r²SCAN single point with band energies (5 atoms, 1,152 k-points, bands at 284 k-points, spin-polarised): 27 s on 16 vCPUs (AMD EPYC).", "Together these used 2.2 vCPU-hours."]}}